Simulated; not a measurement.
{"formula": "Zr3Ir2In3", "space_group": "P-62m", "property": "electric field gradients and quadrupole couplings", "method": {"name": "r²SCAN", "program": "dft", "known_error": "These runs use's own PAW data, which differ from the ground state's."}, "notes": ["The gradients are for atoms at rest. Vzz is the tensor's principal value of largest size. A coupling is the size of eQVzz/h, for the isotope's tabulated quadrupole moment Q (Stone, IAEA, INDC(NDS)-0833, 2021).", "Spin–orbit coupling is left out, which can move the gradients at and beside Ir and In. In our tests it moved some heavy elements' by next to nothing, and Bi's in Bi₂Se₃ by over half."], "caution": "Some of these results are doubtful; see the notes after them.", "structure": {"cell": {"a": 7.512, "c": 3.301}, "sites": [["Zr", "3f", 0.4227, 0, 0], ["Ir", "2d", "1/3", "2/3", 0.5], ["In", "3g", 0.7686, 0, 0.5]], "relaxed_in": "r²SCAN", "starting_structure": "a calculated one from the Open Quantum Materials Database"}, "values": {"sites": {"Zr": {"Vzz_1e21_V_per_m2": 10.6, "asymmetry": 0.27, "isotope": "91Zr", "quadrupole_coupling_size_MHz": 45.0, "highest_NQR_line_MHz": 13.3}, "Ir": {"Vzz_1e21_V_per_m2": 26.3, "asymmetry": 0.0, "Vzz_axis": "along c", "isotope": "191Ir", "quadrupole_coupling_size_MHz": 518, "highest_NQR_line_MHz": 259}, "In": {"Vzz_1e21_V_per_m2": -9.32, "asymmetry": 0.46, "isotope": "115In", "quadrupole_coupling_size_MHz": 174, "highest_NQR_line_MHz": 28.5}}}, "ground_state": {"method": "r²SCAN", "program": "dft", "energy_above_hull_meV_per_atom": 0, "magnetic_order": "none"}, "notes_on_the_results": {"notes": ["By Löwdin's projections in the DFT code, Ir's d orbitals hold 8.02 electrons, and dxy + dx²−y² − (dxz + dyz)/2 − dz² is +0.06, with z along the axis of Vzz. These counts move charge from anions to cations, so they compare only between sites with like neighbours, and to about 0.03 electron. A positive imbalance makes Vzz more positive, but uneven p orbitals, which aren't counted, often outweigh it.", "The gradient at Ir is less sure than the known error says.", "At Zr and In, a coarser mesh of k-points may change the gradient by up to a quarter, or by 0.04 × 10²¹ V/m² where it is small."]}, "run_times": {"this_property": ["r²SCAN single point with electric field gradients (8 atoms, 3,025 k-points): 98 s on 4 vCPUs (Intel Xeon).", "r²SCAN single point with electric field gradients on a coarser k-mesh as a check (8 atoms, 1,539 k-points): 42 s on 4 vCPUs (Intel Xeon).", "r²SCAN single point (8 atoms, 735 k-points): 24 s on 4 vCPUs (AMD EPYC).", "Together these used 11 vCPU-minutes."]}}